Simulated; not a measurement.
{"formula": "LiNiIrF6", "space_group": "P4_2nm", "property": "magnetic ground state among collinear orders", "method": {"name": "r²SCAN+U (U = 2.4 eV on Ni)", "program": "dft", "known_error": "On oxides and halides with a U in our tests, it told rightly whether a magnet has a net moment or is an antiferromagnet in 158 of 184, missed measured ordered moments by 0.3 μB on average, and gave an order to 10 of 11 that really have none. Its competing phases and elements may have used any of our builds. Put on one zero, their energies agreed within 0.13 meV per atom in nine of ten, but about one magnetic run in fifty ended in another state."}, "notes": ["The moments are spins alone, and a site's is that within a sphere whose radius is about 0.4 of its atom's shortest bond.", "The values with spin–orbit coupling rest on a further run, with no atom moved and the spins started along c. All the others leave it out.", "In our tests on five chlorides and bromides, the gap in r²SCAN with a U was up to 1.5 eV too narrow. We have tested no fluoride, whose gap may be several eV too narrow.", "With spin–orbit coupling a gap in r²SCAN+U is usually too narrow, so it needn't be nearer the real one than the gap without."], "caution": "Some of these results are doubtful; see the notes after them.", "values": {"magnetic_order": "antiferromagnetic", "kind_of_order_is_decided_in_this_method": true, "net_moment_μB_per_formula_unit": 0.0, "site_moments_μB": {"Ni": [1.75, -1.75]}, "with_spin_orbit": {"sizes_of_spin_moments_μB": {"Ni": 1.74}}, "without_it_on_the_same_k_points": {"sizes_of_spin_moments_μB": {"Ni": 1.75}}, "list_of_orders": [{"order": "the ground state's order (spins opposed in half of the Ni–Ni pairs at 4.65 Å and half at 5.69 Å)", "energy_meV_per_magnetic_atom": -1.3}, {"order": "spins opposed in all of the Ni–Ni pairs at 4.65 Å and half at 5.69 Å", "energy_meV_per_magnetic_atom": -0.4}, {"order": "spins opposed in none of the Ni–Ni pairs at 4.65 Å and all at 5.69 Å", "energy_meV_per_magnetic_atom": -0.3}, {"order": "spins opposed in none of the Ni–Ni pairs at 4.65 Å and half at 5.69 Å", "energy_meV_per_magnetic_atom": -0.1}, {"order": "parallel spins", "energy_meV_per_magnetic_atom": 0}]}, "structure": {"cell": {"a": 4.649, "c": 9.297}, "sites": [["Li", "2a", 0, 0, 0], ["Ni", "2a", 0, 0, 0.3297], ["Ir", "2a", 0, 0, 0.6659], ["F", "4c", 0.1941, 0.1941, 0.498], ["F", "4c", 0.1946, 0.1946, 0.1645], ["F", "4c", 0.1953, 0.1953, 0.8332]], "relaxed_in": "r²SCAN+U (U = 2.4 eV on Ni)", "starting_structure": "a calculated one from the Alexandria database"}, "ground_state": {"method": "r²SCAN+U", "program": "dft", "energy_above_hull_meV_per_atom": 19}, "notes_on_the_results": {"notes": ["By their coarse meshes of k-points, the list's energies can be several meV off.", "Spins are opposed in half of the Ni–Ni pairs at 4.65 Å and in half at 5.69 Å. The spins form (100) layers 2.3 Å apart, two up and two down.", "This is the lowest state found from eight collinear starts. The list's distances and energies, per Ni, are from rougher runs with fewer k-points, on the structure relaxed from parallel spins. With the full k-points, and relaxed only where that promised a gain, this state lies 1.3 meV per Ni below parallel spins. Relaxing this order promised next to no gain, so its structure is the one to which the parallel start relaxed. The list leaves out the state without moments, which lies at +2793.", "The ground state's band edges weren't searched for again with spin–orbit coupling, so its gap with that may be too wide."]}}